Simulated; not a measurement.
{"formula": "MnPt6Sb", "space_group": "P4/mmm", "property": "Mössbauer parameters", "of": {"nucleus": "121Sb"}, "method": {"name": "r²SCAN", "program": "dft", "known_error": "In our tests its isomer shifts missed 16 measured ones by 0.5 mm/s on average, and its quadrupole couplings missed 83 measured ones of various elements, three of them Sb's, by 10% in the median."}, "notes": ["The parameters are for atoms at rest. Velocities are for the γ ray of 37.13 keV. The coupling is eQVzz, for the ground level's tabulated quadrupole moment Q of −543 mb (Stone, IAEA, INDC(NDS)-0833, 2021).", "The hyperfine field rests on the calculated magnetic order, leaves out its orbital and dipolar parts, and isn't given as a value. At Sb in Pd₂MnSb it was 15% too large (Phys. Rev. C 13, OSTI 7362589).", "The isomer shift is against InSb, from the density at the nucleus by a straight line that is fitted to the measured shifts of 16 sites. In our tests that line put InSb itself at +0.47 mm/s, and not at zero. How well it ranks similar crystals hasn't been tested.", "Spin–orbit coupling is left out, which can move the gradients at and beside Pt and Sb. In our tests it moved some heavy elements' by next to nothing, and Bi's in Bi₂Se₃ by over half.", "The gradients are those of the magnetic state, whose order, uneven filling of the orbitals or slight distortion can give a site a gradient or an asymmetry that the structure's symmetry forbids.", "The remaining notes are on the crystal's structure and ground state.", "r²SCAN can give a metal moments that are too large, or that the real one lacks, and can choose the wrong order."], "structure": {"cell": {"a": 3.97, "c": 8.013}, "sites": [["Mn", "1a", 0, 0, 0], ["Pt", "1c", 0.5, 0.5, 0], ["Pt", "1d", 0.5, 0.5, 0.5], ["Pt", "4i", 0, 0.5, 0.2407], ["Sb", "1b", 0, 0, 0.5]], "relaxed_in": "r²SCAN", "starting_structure": "a calculated one from the Alexandria database"}, "values": {"sites": {"Sb": {"isomer_shift_mm_per_s": 0.22, "quadrupole_coupling_mm_per_s": -1.01, "Vzz_1e21_V_per_m2": 2.3, "asymmetry": 0, "Vzz_axis": "along c", "contact_hyperfine_field_T": null}}}, "ground_state": {"method": "r²SCAN", "program": "dft", "energy_above_hull_meV_per_atom": 35, "magnetic_order": "antiferromagnetic"}, "notes_on_the_results": {"notes": ["At Sb the calculation gives a contact hyperfine field of zero.", "By Löwdin's projections, Sb's valence shell holds 1.70 s and 3.10 p electrons, of which the p orbital along the axis of Vzz holds 1.03 electrons, and the two across it 1.03 each on average. These counts move charge from anions to cations, so they compare only between sites with like neighbours, and to about 0.03 electron. In our tests an imbalance of under 0.2 electron followed the gradient poorly. In a few test crystals an s electron was worth about −19 mm/s of shift, and a p electron +1."]}, "run_times": {"this_property": ["r²SCAN single point with electric field gradients, 2 runs (16 atoms, spin-polarised): 23 s (324 k-points) and 41 s (768 k-points) on 16 vCPUs (AMD EPYC).", "r²SCAN single point (16 atoms, 324 k-points, spin-polarised): 26 s on 16 vCPUs (AMD EPYC).", "Together these used 24 vCPU-minutes."]}}